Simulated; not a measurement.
{"formula": "MoSe2", "space_group": "P6_3/mmc", "property": "relaxed structure and ground state", "method": {"name": "r²SCANh", "program": "dft", "in_general": "The crystal is relaxed with density functional theory in a plane-wave PAW code, using r²SCANh, a hybrid of r²SCAN with a tenth of exact exchange, with spin. DFT starts from a learned potential's guess (PET-MAD or PET-OMat) where that lies near the starting structure, and from the starting structure too where the guess goes far. A few collinear magnetic orders are tried wherever a moment survives, and the relaxation keeps the starting symmetry unless such an order lowers it. All this is at 0 K, for perfectly ordered crystals, without zero-point energy, spin–orbit coupling, a Hubbard U or long-range dispersion forces. Here r²SCAN relaxes each crystal first and searches its magnetic orders. r²SCANh then relaxes it again on a coarser k-mesh, and its energy is corrected to the usual mesh by the change that r²SCAN shows between the two. That leaves an error of about 2 meV per atom in an insulator, and up to 20 in a metal. Where both functionals give a crystal no moments and a gap of over 0.15 eV, and r²SCAN shows that the coarser mesh displaces its structure, that is corrected in the same way."}, "structure": {"cell": {"a": 3.305, "c": 13.652}, "sites": [["Mo", "2c", "1/3", "2/3", 0.25], ["Se", "4f", "1/3", "2/3", 0.6292]], "relaxed_in": "r²SCANh", "starting_structure": "a calculated one from the Materials Project", "before_relaxation": {"space_group": "P6_3/mmc", "cell": {"a": 3.322, "c": 13.543}, "sites": [["Mo", "2c", "1/3", "2/3", 0.25], ["Se", "4f", "1/3", "2/3", 0.6278]]}}, "values": {"volume_Å3_per_atom": 21.52, "density_g_per_cm3": 6.53, "formation_energy_eV_per_atom": -0.767, "band_gap_eV": 1.68, "least_direct_gap_eV": 1.92, "magnetic_order": "none"}, "measured": ["Measured at an unlisted temperature: a = 3.288 Å and c = 12.900 Å (James and Lavik, Acta Crystallographica 16, 1183, 1963; COD 2310945). The relaxed volume is 6.9% larger. Only the cell is compared, since that entry's coordinates are uncertain."], "notes_on_the_results": {"notes": ["Relaxed MoSe₂: space group P6_3/mmc, 6 atoms in the primitive cell, 21.52 Å³ per atom, 6.53 g/cm³", "Neighbours: Mo has 6 Se at 2.52 Å and 6 Mo at 3.30 Å [MoSe₆ trigonal prism]. Se has 3 Mo at 2.52 Å.", "The strongest bonds, judged by their lengths, form layers, and the shortest contact between those is Se–Se at 4.01 Å.", "Formation energy: −0.767 eV per atom, from bcc Mo (space group Im-3m) and trigonal Se (space group P3_121).", "Magnetism: no moments.", "r²SCAN had relaxed the crystal to 21.71 Å³ per atom.", "Band gap (r²SCANh): 1.68 eV, indirect, from Γ to a point near k = (0.18, 0.18, 0). The least direct gap is 1.92 eV, at K. On this structure r²SCAN's gap is 1.21 eV, and its least direct gap is 1.51 eV. Here k is in the reciprocal axes of the conventional cell."]}, "run_times": {"this_calculation": ["r²SCAN single point, 3 runs (6 atoms): from 6 s (72 k-points) to 12 s (576 k-points) on 4 vCPUs, summing to 27 s.", "r²SCAN relaxation, 2 runs (6 atoms): 22 s (363 k-points, 4 steps) and 27 s (98 k-points, 8 steps) on 4 vCPUs (Intel Xeon).", "r²SCANh relaxation (6 atoms, 72 k-points, 5 steps): 42 s on 16 vCPUs (Intel Xeon).", "r²SCAN single point with band energies, 2 runs (6 atoms, 98 k-points): 5 s (bands at 18 k-points) and 11 s (bands at 63 k-points) on 4 vCPUs.", "r²SCANh single point with band energies (6 atoms, 128 k-points, bands at 2 k-points): 27 s on 16 vCPUs (Intel Xeon).", "Together these used 25 vCPU-minutes."]}}